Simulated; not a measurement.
{"formula": "NiAuBi4", "space_group": "C2/c", "property": "orbital make-up of the electronic states", "method": {"name": "r²SCAN+rVV10, with Löwdin's projections of the states", "program": "our DFT code", "known_error": "In our tests on 61 crystals, our DFT code and VASP agreed within 0.05 eV on a centre and 1 point on a share nine times in ten, but another choice of orbitals often changes a share by 10 to 60% of itself, and typically moves a centre by 0.1 eV, or by 0.3 for an early metal's d and 0.7 for a metal's p."}, "notes": ["Our DFT code projects the states on free atoms' orbitals, made orthogonal by Löwdin's method, and our own script averages over energy, so counts and shares are approximate.", "A shell's centre is the mean energy of the middle 80% of its filled states, over all its element's atoms, and its marks are the means around their 10% and 90% points. Its count includes its share of the bonds, so a formally empty shell has one too.", "Energies are from the Fermi level, and states are counted down to −12 eV, or −17 for Bi 6s and Bi 6p. A shell may have gaps between its marks, so its centre is a mean and needn't be a level. Weight in a distant band can pull a mark far out, and the centre too.", "Densities of states are of both spins, and are converged to about 5%, except beside narrow peaks and in dips. Those at the Fermi level are averaged over about 0.1 eV, so beside a steep edge they take in its tail.", "The rest of the states lies in shells that aren't named, such as most elements' outer s, or in no orbital, as between the atoms. Most metals' empty p shells aren't projected on, so their neighbours' counts and shares take in part of that weight.", "These states are calculated without spin–orbit coupling, which would split Au 5d and Bi 6p."], "values": {"filled_shells": {"Ni 3d": {"electrons_per_atom": 8.9, "centre_eV": -2.06, "lower_mark_eV": -3.1, "upper_mark_eV": -1.1}, "Au 5d": {"electrons_per_atom": 9.7, "centre_eV": -4.68, "lower_mark_eV": -5.4, "upper_mark_eV": -3.3}, "Bi 6s": {"electrons_per_atom": 1.9, "centre_eV": -11.07, "lower_mark_eV": -13.0, "upper_mark_eV": -5.3}, "Bi 6p": {"electrons_per_atom": 3.1, "centre_eV": -3.36, "lower_mark_eV": -7.3, "upper_mark_eV": -0.7}}, "states_at_the_fermi_level_per_eV_per_atom": 0.57, "mean_states_per_eV_per_atom_in_ranges_from_the_fermi_level": {"−1.5 to 0 eV": 0.56, "−0.3 to 0 eV": 0.47, "0 to 0.3 eV": 0.53, "0 to 1.5 eV": 0.51}, "shares_at_the_fermi_level_percent": {"Bi 6p": 70, "Ni 3d": 15, "Bi 6s": 4, "Au 5d": 3, "the rest": 8}, "states_at_the_fermi_level_per_eV_per_atom_of_its_element": {"Ni 3d": 0.51, "Au 5d": 0.11, "Bi 6s": 0.03, "Bi 6p": 0.6}}, "structure": {"cell": {"a": 8.591, "b": 13.2, "c": 6.075, "beta": 118.25}, "sites": [["Ni", "4e", 0, 0.032, 0.25], ["Au", "4e", 0, 0.3673, 0.25], ["Bi", "8f", 0.1235, 0.1811, 0.5957], ["Bi", "8f", 0.2255, 0.442, 0.8468]], "relaxed_in": "r²SCAN+rVV10", "starting_structure": "a calculated one from the Alexandria database"}, "ground_state": {"method": "r²SCAN+rVV10", "program": "our DFT code", "energy_above_hull_meV_per_atom": 106, "magnetic_order": "none"}, "notes_on_the_results": {"notes": ["Within 1.5 eV of the Fermi level the density of states, per eV and atom and averaged over about 0.1 eV, is highest (0.83) at −1.30 eV. Within 1.5 eV of the Fermi level it is lowest (0.38) at −0.55 eV."]}, "run_times": {"this_property": ["Our DFT code, r²SCAN+rVV10 single point with density of states (12 atoms, 7×7×7 k-mesh, 12×12×12 k-mesh for the density of states): 2.9 min on 16 vCPUs (Intel Xeon)."]}}